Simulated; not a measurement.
{"formula": "Rb2Na5O2Cl3", "space_group": "I4/mmm", "property": "relaxed structure and formation energy", "method": {"name": "r²SCAN", "program": "dft", "known_error": "On oxides and halides in our tests, it missed measured formation enthalpies by 0.07 eV per atom and volumes by 1% on average. Its competing phases and elements may have used any of our builds. Put on one zero, their energies agreed within 0.13 meV per atom in nine of ten, but about one magnetic run in fifty ended in another state."}, "notes": ["A learned potential took the relaxation's first steps, and DFT finished it. No distortion of lower symmetry was looked for, except any that an order of spins or orbitals brings, so the crystal may be unstable against one.", "The hull is built from a list of measured and predicted phases of these elements, in the same method. Most of those were relaxed by a learned potential and then loosely by DFT, which in a few left the potential's cell as it was.", "A label such as Na1 counts that element's sites, in the structure's order.", "The formation energy is relative to bcc Rb, bcc Na, O₂ molecules and Cl₂ molecules.", "Our list of phases has no other structure of this formula, so none was compared.", "The gap in r²SCAN is typically 20 to 30% too narrow, by our tests."], "structure": {"cell": {"a": 4.549, "c": 25.648}, "sites": [["Rb", "4e", 0, 0, 0.1914], ["Na", "2a", 0, 0, 0], ["Na", "8g", 0, 0.5, 0.086], ["O", "4e", 0, 0, 0.0869], ["Cl", "2b", 0, 0, 0.5], ["Cl", "4e", 0, 0, 0.3273]], "relaxed_in": "r²SCAN", "before_relaxation": {"source": "a calculated one from the Alexandria database", "space_group": "I4/mmm", "cell": {"a": 4.616, "c": 26.167}, "sites": [["Rb", "4e", 0, 0, 0.1903], ["Na", "2a", 0, 0, 0], ["Na", "8g", 0, 0.5, 0.0855], ["O", "4e", 0, 0, 0.0862], ["Cl", "2b", 0, 0, 0.5], ["Cl", "4e", 0, 0, 0.3248]]}}, "values": {"formation_energy_eV_per_atom": -1.728, "energy_above_hull_meV_per_atom": 41, "cohesive_energy_eV_per_atom": 3.1, "band_gap_eV": 2.47, "gap_is_direct": true, "least_direct_gap_eV": 2.47, "density_g_per_cm3": 2.65, "volume_Å3_per_atom": 22.11, "magnetic_order": "none", "dimensions_of_bonding": 3, "is_polar": false, "nearest_neighbours_Å": {"Na–O": 2.23, "Rb–O": 2.68, "Na–Cl": 3.17}, "neighbours": {"Rb": "1 O at 2.68 Å and 5 Cl (4 at 3.25 and 1 at 3.49 Å) [RbOCl₅ octahedron, angles 82 to 98°]", "Na1": "2 O at 2.23 Å (180° apart), 8 Na at 3.17 Å and 4 Cl at 3.22 Å [NaO₂Cl₄ octahedron, uneven bonds]", "Na2": "2 O at 2.27 Å (179° apart), 6 Na (2 at 3.17 and 4 at 3.22 Å) and 4 Cl (2 at 3.17 and 2 at 3.18 Å) [NaO₂Cl₄ octahedron, uneven bonds]", "O": "5 Na (1 at 2.23 and 4 at 2.27 Å) and 1 Rb at 2.68 Å", "Cl1": "12 Na (8 at 3.17 and 4 at 3.22 Å)", "Cl2": "4 Na at 3.18 Å and 5 Rb (4 at 3.25 and 1 at 3.49 Å)"}, "shortest_distances_of_other_pairs_Å": {"Rb–Na": 3.53}, "lowest_mixture_of_other_formulas": [{"formula": "Na2O", "space_group": "Fm-3m", "share_of_atoms": 0.5, "formation_energy_eV_per_atom": -1.356, "structure_is_from": "the Materials Project"}, {"formula": "RbCl", "space_group": "Fm-3m", "share_of_atoms": 0.333, "formation_energy_eV_per_atom": -2.225, "structure_is_from": "the Materials Project"}, {"formula": "NaCl", "space_group": "Fm-3m", "share_of_atoms": 0.167, "formation_energy_eV_per_atom": -2.098, "structure_is_from": "the Materials Project"}], "energy_above_that_mixture_meV_per_atom": 41}, "notes_on_the_results": {"notes": ["Through its 2 O and 4 Cl, Na1 shares faces with 8 Na, edges with 4 Na, and corners with 20 Na (Na–Cl–Na 120 to 180°). Through its 2 O and 4 Cl, Na2 shares faces with 6 Na, edges with 3 Na, and corners with 12 Na (Na–O/Cl–Na 119 to 180°). That count leaves out Rb.", "No moments survive from a start with parallel spins.", "The band gap is direct, at Γ."]}, "run_times": {"relaxation_and_ground_state": ["The learned potential PET-MAD, first guess at the structure, which DFT may not use (12 atoms): 13 s on 4 vCPUs (Intel Xeon).", "r²SCAN single point (12 atoms, 49 k-points, spin-polarised): 18 s on 4 vCPUs (Intel Xeon).", "r²SCAN relaxation (12 atoms, 49 k-points, 6 steps): 23 s on 4 vCPUs (Intel Xeon).", "r²SCAN relaxation (12 atoms, 128 k-points, 2 steps): 10 s on 16 vCPUs (Intel Xeon).", "r²SCAN single point with band energies, 2 runs (12 atoms, 49 k-points): 10 s (bands at 3 k-points) and 20 s (bands at 49 k-points) on 4 vCPUs (Intel Xeon).", "Together these used 8.3 vCPU-minutes."]}}